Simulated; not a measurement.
{"molecule": "ZnMe(dmae)", "what": "The cross section and rate for the ionisation of (2-dimethylaminoethoxo)(methyl)zinc by electrons, with its polarisability, in the gas", "formula": "C5H13NOZn", "ligands": {"Me": "methyl", "dmae": "2-dimethylaminoethoxo"}, "about": "Each species is calculated as one molecule in vacuum, in its lowest form found. Molecules are chosen to fill series, and some have never been made.", "series": ["The ions of MMe(dmae), in the gas", "The ions of Zn(dmae)X, in the gas", "The ions of ZnMeX, in the gas", "The ions of ZnMe₂₋ₙ(dmae)ₙ, in the gas"], "method": {"structure": "The lowest form found of the neutral, a singlet, from starts that the learned potential OrbMol-v2 proposed. It was relaxed in ωB97X-D3(BJ), in PySCF.", "cross_section": "The binary-encounter-Bethe (BEB) model of Kim and Rudd (Phys. Rev. A 50, 3954), a formula with no fitted constant, on the binding and kinetic energies of Hartree–Fock orbitals from PySCF 2.15.1. Those are in def2-TZVP. The level with the largest share (91%) of the orbital that ωB97X-D3(BJ)'s ion lacks is moved to ωB97M-V's vertical ionisation energy, as is any that lies above that, and the others keep Hartree–Fock's energies, which are often too deep. The rates depend strongly on those levels, so they're rougher than the peak. It's the total over all the ions that a collision gives, but leaves out excitation followed by autoionisation. Orbitals of like energies are listed together. Atoms beyond Ne have that basis uncontracted, and SBKJC core potentials, after Huo and Kim (Chem. Phys. Lett. 319, 576). Ionisation from those cores is left out.", "on_G₀W₀'s_levels": "The same sum, on ωB97X-D3(BJ)'s orbitals in that basis, with their binding energies from PySCF's G₀W₀ (density-fitted, by analytic continuation), and with no level moved. Each estimates a band of the photoelectron spectrum, without spin–orbit coupling, though beyond about 20 eV a real band often breaks up into satellites. Levels that DFT puts deeper than 40 eV only keep DFT's energies, and are marked so. A level's make-up is Löwdin's, in the free atoms' orbitals.", "dipole_and_polarisability": "ωB97M-V without its VV10 term, in PySCF, with all electrons in x2c-TZVPPall and diffuse functions. The polarisability is the electronic part alone, from the dipole in small static fields."}, "checks_against_measurements": ["On 13 measured peak cross sections of main-group molecules (etchants, CO2 and halides of Si, Ga, Ge and Sn), BEB on Hartree–Fock's levels is off by a mean of 1.54 Å² (20.6%), and it misses the limits that were set beforehand (20% in values, 50% in their differences, and 85% of those with the right sign). Its mean signed error is -9.8%, and its largest is 3.71 Å². Its differences between related molecules are 38% off, and 10 of the 11 that are clearly not zero have the right sign. On those 13, BEB on G₀W₀'s levels is off by 22.7%, and misses the limits too. On 7 more (alcohols, oxides of nitrogen and C2H2), which are too few to judge, the two are off by 12.5% and 20.6%, or 16.1% and 19.5% with a rough value for SiMe4.", "The rates, and the cross sections away from the peak, aren't checked.", "On 240 measured photoelectron bands up to 20 eV, of 50 small closed-shell molecules with no metal (matched in order), G₀W₀ is off by a mean of 0.24 eV (1.6%) and at most 1.0 eV, which passes the limit of 3% that was set beforehand. On 58 measured first bands of closed shells, many with heavy atoms, G₀W₀ is off by a mean of 0.15 eV (1.3%) and at most 0.5 eV, which passes the limit of 3% that was set beforehand. Radicals' aren't checked.", "On 16 measured polarisabilities (of hydrides, halides, three metallocenes and OsO4), ωB97M-V is off by a mean of 0.31 Å³ (3.6%), which passes the limit of 6% that was set beforehand, as do its trends. It had no case like this one, so this counts as unchecked."], "vertical_ionisation_energy_eV": {"ωB97M-V": 8.72, "PBE0-D3(BJ)": 8.45, "r²SCAN-D4": 8.18, "B2GP-PLYP-D3(BJ)": 8.81}, "Hartree–Fock_orbitals_[binding_eV,kinetic_eV,electrons]": [[10.0, 39.1, 2], [10.4, 54.8, 2, "moved to the ionisation energy"], [10.7, 63.0, 2], [11.7, 42.1, 2], [13.8, 36.0, 2], [13.9, 30.4, 4], [14.1, 42.5, 2], [14.6, 45.9, 2], [14.8, 37.6, 2], [15.5, 29.0, 2], [15.7, 35.3, 2], [16.3, 36.5, 2], [17.5, 38.4, 2], [18.2, 34.9, 2], [18.5, 41.8, 2], [20.1, 241.2, 2], [20.5, 273.7, 4], [20.6, 295.0, 4], [21.8, 87.4, 2], [24.0, 41.8, 4], [26.7, 36.9, 2], [27.2, 41.4, 2], [34.0, 58.1, 2], [34.9, 56.8, 2], [105.0, 151.1, 6], [157.3, 79.1, 2], [306.1, 436.0, 10], [424.4, 601.9, 2], [557.2, 794.5, 2]], "BEB_cross_section_Å²": {"10 eV": 0.165, "12 eV": 0.778, "15 eV": 2.18, "20 eV": 5.89, "30 eV": 11.9, "50 eV": 17.5, "70 eV": 19.1, "100 eV": 19.1, "200 eV": 15.8, "500 eV": 9.78, "1000 eV": 6.09}, "its_peak": {"eV": 83, "Å²": 19.3}, "BEB_rate_coefficient_for_Maxwellian_electrons_m³_per_s": {"kT = 2 eV": {"value": 4.3e-16, "with_the_methods'_highest_and_lowest_ionisation_energies": [4.2e-16, 5.1e-16]}, "kT = 3 eV": {"value": 3.3e-15, "with_the_methods'_highest_and_lowest_ionisation_energies": [3.3e-15, 3.7e-15]}, "kT = 5 eV": {"value": 2.2e-14, "with_the_methods'_highest_and_lowest_ionisation_energies": [2.2e-14, 2.3e-14]}, "kT = 10 eV": {"value": 1.2e-13, "with_the_methods'_highest_and_lowest_ionisation_energies": [1.2e-13, 1.2e-13]}}, "on_G₀W₀'s_levels": {"G₀W₀_levels_[binding_eV,kinetic_eV,electrons,make-up]": [[9.0, 62.3, 2, "71% O 2p"], [9.3, 73.0, 2, "40% O 2p, 25% N 2p"], [9.4, 44.2, 2, "48% C 2p, 31% O 2p"], [10.8, 46.9, 2, "33% C 2p, 22% N 2p"], [13.0, 45.9, 6, "47% C 2p, 29% H 1s"], [13.1, 36.6, 2, "55% C 2p, 37% H 1s"], [13.5, 65.3, 2, "38% C 2p, 27% O 2p"], [13.9, 33.7, 2, "55% C 2p, 37% H 1s"], [14.6, 34.7, 2, "57% C 2p, 33% H 1s"], [14.7, 45.0, 2, "57% C 2p, 28% H 1s"], [15.0, 81.8, 2, "47% C 2p, 23% H 1s"], [15.8, 240.7, 8, "77% Zn 3d"], [15.8, 271.0, 2, "88% Zn 3d"], [16.5, 101.9, 2, "35% C 2p, 26% Zn 3d"], [17.0, 40.9, 2, "50% C 2p, 21% H 1s"], [17.1, 48.4, 2, "44% C 2p, 24% N 2p"], [19.4, 45.8, 2, "28% H 1s, 25% C 2p"], [21.2, 41.5, 2, "30% C 2s, 29% H 1s"], [21.3, 37.0, 2, "52% C 2s, 40% H 1s"], [23.7, 37.9, 2, "47% C 2s, 30% H 1s"], [23.8, 42.6, 2, "45% C 2s, 20% H 1s"], [28.8, 64.7, 2, "47% O 2s"], [29.6, 50.4, 2, "31% N 2s, 27% C 2s"], [89.4, 150.5, 6, "100% Zn 3p", "DFT's"], [136.7, 78.7, 2, "99% Zn 3s", "DFT's"], [280.1, 435.5, 10, "99% C 1s", "DFT's"], [393.3, 601.4, 2, "100% N 1s", "DFT's"], [521.1, 793.9, 2, "100% O 1s", "DFT's"]], "BEB_cross_section_Å²": {"10 eV": 0.232, "12 eV": 0.997, "15 eV": 2.76, "20 eV": 6.9, "30 eV": 13.3, "50 eV": 19.2, "70 eV": 20.9, "100 eV": 20.9, "200 eV": 17.6, "500 eV": 11.0, "1000 eV": 6.85}, "its_peak": {"eV": 84, "Å²": 21.1}, "BEB_rate_coefficient_for_Maxwellian_electrons_m³_per_s": {"kT = 2 eV": 5.3e-16, "kT = 3 eV": 4e-15, "kT = 5 eV": 2.6e-14, "kT = 10 eV": 1.4e-13}, "agreement": "Its first level, at 9.03 eV, is 3% above ωB97M-V's vertical ionisation energy. Its peak is 10% above that on Hartree–Fock's levels, and its rate at kT = 3 eV is 21% above theirs."}, "in_ωB97M-V": {"dipole_moment_D": 4.27, "mean_polarisability_Å³": 14.7}, "atoms_in_ωB97X-D3(BJ)_Å": "Zn 0.000 0.000 0.000; C 1.661 -0.827 -0.598; H 1.498 -1.770 -1.142; H 2.216 -0.149 -1.268; H 2.319 -1.048 0.260; O -1.814 0.207 0.262; C -2.196 1.407 0.853; C -1.087 1.978 1.748; N 0.206 1.950 1.040; C 1.347 2.040 1.948; C 0.287 2.976 -0.002; H -2.480 2.165 0.090; H -3.094 1.269 1.488; H -0.983 1.330 2.632; H -1.327 3.001 2.099; H 2.281 1.930 1.378; H 1.297 1.228 2.688; H 1.369 3.007 2.486; H 0.248 3.996 0.427; H 1.230 2.862 -0.557; H -0.547 2.863 -0.709", "run_times": ["ωB97X-D3(BJ) relaxations of a neutral species, with its vibrations, and its single points in four functionals and with spin–orbit coupling, and its ions at that structure, its Hartree–Fock orbitals and its dipole in small fields, in PySCF (21 atoms): 1,168 s on 8 vCPUs (AMD EPYC).", "ωB97X-D3(BJ) single points of a neutral and its cation, with the neutral's Hartree–Fock orbitals and G0W0 levels, in PySCF (21 atoms): 138 s on 8 vCPUs (AMD EPYC)."]}